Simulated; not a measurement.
{"formula": "Ho4Rh7Ge6", "space_group": "Im-3m", "property": "electron–phonon coupling and superconductivity", "method": {"name": "Harmonic phonons and their coupling to the electrons by linear response in r²SCAN, without spin–orbit coupling, and then the isotropic Eliashberg equations, with an assumed μ* of 0.13, the conventional value (arXiv:cond-mat/9604124), which we take at the phonons' root mean square energy", "program": "our DFT code", "known_error": "In our tests on 39 superconductors it gave 0.3 to 5.5 times the measured transition temperature, and typically 1.3 times, on 20 its λ was typically 1.5 times the value inferred from experiment, and a few metals that hardly superconduct, or don't, got transitions of up to 12 K, but no crystal in those tests has 4f moments."}, "notes": ["The mesh of phonons stands for a supercell 14 Å wide. The electrons' smearing of 0.4 eV, with which the phonons were calculated, can hide a weak charge-density wave. For the sums over the Fermi surface, the phonons and their coupling were interpolated onto a much denser mesh.", "A transition temperature of zero means that none was found down to 0.1 K.", "Our own script gets the gap at 0 K, which is Δ and not 2Δ, from the isotropic transition by Mitrović's fit, the coherence length from that gap, and the penetration depth from λ and the plasma energy, as means over directions for a crystal without defects.", "The remaining notes are on the crystal's structure and ground state.", "Ho is calculated as trivalent, with its 4f electrons held in the core, so their moment and levels are left out. Its PAW file is pslibrary's, regenerated with an added f projector that was set by agreement with VASP."], "caution": "Some of these results are doubtful; see the notes after them.", "structure": {"cell": {"a": 8.318}, "sites": [["Ho", "8c", 0.25, 0.25, 0.25], ["Rh", "2a", 0, 0, 0], ["Rh", "12d", 0.25, 0, 0.5], ["Ge", "12e", 0.3217, 0, 0]], "relaxed_in": "r²SCAN", "starting_structure": "a calculated one from the Open Quantum Materials Database"}, "values": {"electron_phonon_coupling_lambda": 0.36, "lambda_by_the_element_that_moves": {"Ho": 0.11, "Rh": 0.14, "Ge": 0.11}, "three_lowest_branches_share_of_lambda_percent": 8, "most_strongly_coupled_share_of_the_zone_that_gives_half_of_lambda_percent": 47, "superconducting_temperature_without_4f_moments_K": 0.12, "superconducting_temperature_at_other_mu_star_without_4f_moments_K": {"0.10": 0.36, "0.16": 0}, "superconducting_temperature_anisotropic_without_4f_moments_K": 0.2, "superconducting_temperature_by_mcmillans_formula_without_4f_moments_K": 0.13, "superconducting_temperature_by_allen_and_dynes_formula_without_4f_moments_K": 0.14, "superconducting_gap_without_4f_moments_meV": 0.018, "london_penetration_depth_without_4f_moments_nm": 80, "coherence_length_without_4f_moments_nm": 2700, "sommerfeld_coefficient_with_phonon_enhancement_mJ_per_K2_per_mol_of_formula_units": 30, "states_of_both_spins_at_fermi_level_per_eV_per_atom": 0.54, "plasma_energy_eV": 2.9, "root_mean_square_fermi_speed_1e6_m_per_s": 0.31, "coupling_weighted_logarithmic_mean_phonon_energy_meV": 16, "coupling_weighted_root_mean_square_phonon_energy_meV": 18, "lambda_times_mean_square_phonon_energy_meV2": 120, "phonon_energy_below_which_half_of_lambda_lies_meV": 17, "highest_phonon_energy_meV": 32}, "ground_state": {"method": "r²SCAN", "program": "our DFT code", "energy_above_hull_meV_per_atom": 0, "magnetic_order_without_4f_moments": "none"}, "notes_on_the_results": {"notes": ["The density of states is averaged over much less than 0.1 eV, and a mean over that range differs from it.", "The anisotropic transition temperature is from equations that let the gap vary over the Fermi surface, and follow the density of states away from the Fermi level. At a quarter of that temperature, the middle 90% of the states at the Fermi level have gaps of 0.019 to 0.037 meV, a spread of 65% of their mean. With a transition under 1 K, that spread is unsure, and isn't among the values.", "With an eighth of the points on the mesh for the Fermi surface, λ comes out 1% higher, and the transition within 0.1 K. The full mesh's density of states is within 3% of the converged one. The phonons' own mesh wasn't refined.", "The Fermi level lies on a narrow peak, where the density of states is 28% above its mean over about 0.2 eV either way. The smeared phonons don't feel that peak, and scattering would wash it out, so λ may be too high. The 4f moments of Ho, which would break the pairs and could remove any transition, are left out."]}, "run_times": {"this_property": ["Our DFT code, r²SCAN single point, 2 runs (17 atoms): 11 s (32 k-points) and 17 s (7×7×7 k-mesh) on 4 vCPUs (Intel Xeon).", "Our DFT code, r²SCAN relaxation (17 atoms, 5×5×5 k-mesh, 2 steps): 9 s on 16 vCPUs (Intel Xeon).", "Our DFT code, r²SCAN DFPT electron–phonon coupling with its ground state, Boltzmann resistivity and Eliashberg equations (17 atoms, 4×4×4 k-mesh, 2×2×2 q-mesh, 12×12×12 fine k- and q-mesh): 13 min on 60 vCPUs (Intel Xeon).", "Together these used 13 vCPU-hours."]}}